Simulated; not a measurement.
{"formula": "Mg2Pd", "space_group": "Fd-3m", "property": "shifts of the vibrations at Γ with pressure", "method": {"name": "harmonic modes at Γ, from force constants by perturbation theory in r²SCAN, in cells with 2% less and more volume, with the shape and atoms relaxed", "program": "The DFT code, with our own scripts for the modes and their slopes", "known_error": "In our only test on a metal, Sb, the slope was nearly twice the measured one, while in 14 insulators without moments, half of 62 measured slopes, all under 10 cm⁻¹ per GPa, were met within 0.4."}, "notes": ["A Grüneisen parameter is −d ln ν/d ln V, and a slope is that times the frequency over the bulk modulus, both at zero pressure and 0 K.", "In our tests, two codes' Grüneisen parameters differed by up to 0.15 for lines above 170 cm⁻¹, and mostly by up to 0.4 for those from 90 to 150, and none under 90 was compared. For a line near 90 cm⁻¹ that pressure softens fast, they were −5.9 and −4.4.", "In our tests on 20 non-magnetic metals in r²SCAN, 1.5 times the k-points along each axis changed the highest line's Grüneisen parameter by 3% or less in 18, and by 10 and 14% in the other two.", "The k-points can move a metal's low modes far: in our tests a denser mesh raised one by half in one metal, and made a large imaginary one real in another."], "caution": "Some of these results are doubtful; see the notes after them.", "values": {"highest_mode_slope_cm-1_per_GPa": 7.8, "highest_mode_gruneisen_parameter": 1.9, "least_gruneisen_parameter_of_modes_from_50_cm-1": 0.7, "modes": [{"frequency_cm-1": 80, "symmetry": "T1u", "allowed_in": "infrared", "gruneisen_parameter": 2.6, "slope_cm-1_per_GPa": 2.8, "kinetic_energy_and_motion": "Pd 89%"}, {"frequency_cm-1": 81, "symmetry": "Eu", "allowed_in": "neither Raman nor infrared", "gruneisen_parameter": 1.1, "slope_cm-1_per_GPa": 1.1, "kinetic_energy_and_motion": "Pd 70%, Mg 30%"}, {"frequency_cm-1": 89, "symmetry": "T2g", "allowed_in": "Raman", "gruneisen_parameter": 1.5, "slope_cm-1_per_GPa": 1.8, "kinetic_energy_and_motion": "Pd 95%"}, {"frequency_cm-1": 92, "symmetry": "A2u", "allowed_in": "neither Raman nor infrared", "gruneisen_parameter": 3.3, "slope_cm-1_per_GPa": 4.0, "kinetic_energy_and_motion": "Pd 92%"}, {"frequency_cm-1": 98, "symmetry": "T2u", "allowed_in": "neither Raman nor infrared", "gruneisen_parameter": 0.9, "slope_cm-1_per_GPa": 1.2, "kinetic_energy_and_motion": "Pd 94%"}, {"frequency_cm-1": 106, "symmetry": "T1g", "allowed_in": "neither Raman nor infrared", "gruneisen_parameter": 1.5, "slope_cm-1_per_GPa": 2.1, "kinetic_energy_and_motion": "Pd 95%"}, {"frequency_cm-1": 109, "symmetry": "Eg", "allowed_in": "Raman", "gruneisen_parameter": 2.2, "slope_cm-1_per_GPa": 3.2, "kinetic_energy_and_motion": "Pd 98%"}, {"frequency_cm-1": 114, "symmetry": "A1g", "allowed_in": "Raman", "gruneisen_parameter": 2.9, "slope_cm-1_per_GPa": 4.5, "kinetic_energy_and_motion": "Pd 99%"}, {"frequency_cm-1": 116, "symmetry": "T2g", "allowed_in": "Raman", "gruneisen_parameter": 2.0, "slope_cm-1_per_GPa": 3.1, "kinetic_energy_and_motion": "Pd 99%"}, {"frequency_cm-1": 138, "symmetry": "T1g", "allowed_in": "neither Raman nor infrared", "gruneisen_parameter": 0.7, "slope_cm-1_per_GPa": 1.2, "kinetic_energy_and_motion": "Mg 99%"}, {"frequency_cm-1": 140, "symmetry": "T1u", "allowed_in": "infrared", "gruneisen_parameter": 1.2, "slope_cm-1_per_GPa": 2.3, "kinetic_energy_and_motion": "Mg 73%, Pd 27%"}, {"frequency_cm-1": 147, "symmetry": "Eu", "allowed_in": "neither Raman nor infrared", "gruneisen_parameter": 1.4, "slope_cm-1_per_GPa": 2.7, "kinetic_energy_and_motion": "Mg 76%, Pd 24%"}, {"frequency_cm-1": 157, "symmetry": "Eg", "allowed_in": "Raman", "gruneisen_parameter": 1.5, "slope_cm-1_per_GPa": 3.1, "kinetic_energy_and_motion": "Mg 98%"}, {"frequency_cm-1": 176, "symmetry": "T2g", "allowed_in": "Raman", "gruneisen_parameter": 1.58, "slope_cm-1_per_GPa": 3.7, "kinetic_energy_and_motion": "Mg 98%"}, {"frequency_cm-1": 182, "symmetry": "T1u", "allowed_in": "infrared", "gruneisen_parameter": 1.75, "slope_cm-1_per_GPa": 4.3, "kinetic_energy_and_motion": "Mg 100%"}, {"frequency_cm-1": 196, "symmetry": "T2u", "allowed_in": "neither Raman nor infrared", "gruneisen_parameter": 1.36, "slope_cm-1_per_GPa": 3.6, "kinetic_energy_and_motion": "Mg 100%"}, {"frequency_cm-1": 208, "symmetry": "A2u", "allowed_in": "neither Raman nor infrared", "gruneisen_parameter": 2.14, "slope_cm-1_per_GPa": 6.0, "kinetic_energy_and_motion": "Mg 96%"}, {"frequency_cm-1": 211, "symmetry": "T2g", "allowed_in": "Raman", "gruneisen_parameter": 1.47, "slope_cm-1_per_GPa": 4.2, "kinetic_energy_and_motion": "Mg 99%"}, {"frequency_cm-1": 213, "symmetry": "A1g", "allowed_in": "Raman", "gruneisen_parameter": 2.09, "slope_cm-1_per_GPa": 6.0, "kinetic_energy_and_motion": "Mg 99%"}, {"frequency_cm-1": 235, "symmetry": "T2u", "allowed_in": "neither Raman nor infrared", "gruneisen_parameter": 1.27, "slope_cm-1_per_GPa": 4.0, "kinetic_energy_and_motion": "Mg 98%"}, {"frequency_cm-1": 243, "symmetry": "T1g", "allowed_in": "neither Raman nor infrared", "gruneisen_parameter": 1.76, "slope_cm-1_per_GPa": 5.8, "kinetic_energy_and_motion": "Mg 97%"}, {"frequency_cm-1": 249, "symmetry": "T1u", "allowed_in": "infrared", "gruneisen_parameter": 1.84, "slope_cm-1_per_GPa": 6.1, "kinetic_energy_and_motion": "Mg 93%"}, {"frequency_cm-1": 272, "symmetry": "Eu", "allowed_in": "neither Raman nor infrared", "gruneisen_parameter": 1.31, "slope_cm-1_per_GPa": 4.8, "kinetic_energy_and_motion": "Mg 94%"}, {"frequency_cm-1": 286, "symmetry": "T2g", "allowed_in": "Raman", "gruneisen_parameter": 1.72, "slope_cm-1_per_GPa": 6.6, "kinetic_energy_and_motion": "Mg 97%"}, {"frequency_cm-1": 298, "symmetry": "T1u", "allowed_in": "infrared", "gruneisen_parameter": 1.85, "slope_cm-1_per_GPa": 7.4, "kinetic_energy_and_motion": "Mg 93%"}, {"frequency_cm-1": 300, "symmetry": "T1u", "allowed_in": "infrared", "gruneisen_parameter": 1.41, "slope_cm-1_per_GPa": 5.7, "kinetic_energy_and_motion": "Mg 98%"}, {"frequency_cm-1": 303, "symmetry": "T2u", "allowed_in": "neither Raman nor infrared", "gruneisen_parameter": 1.39, "slope_cm-1_per_GPa": 5.7, "kinetic_energy_and_motion": "Mg 97%"}, {"frequency_cm-1": 305, "symmetry": "A2u", "allowed_in": "neither Raman nor infrared", "gruneisen_parameter": 1.9, "slope_cm-1_per_GPa": 7.8, "kinetic_energy_and_motion": "Mg 96%"}], "bulk_modulus_GPa": 75}, "structure": {"origin_choice": 2, "cell": {"a": 12.027}, "sites": [["Mg", "16c", 0, 0, 0], ["Mg", "48f", 0.4307, 0.125, 0.125], ["Pd", "32e", 0.2164, 0.2164, 0.2164]], "relaxed_in": "r²SCAN", "starting_structure": "a calculated one from the Materials Project"}, "ground_state": {"method": "r²SCAN", "program": "dft", "energy_above_hull_meV_per_atom": 0, "magnetic_order": "none"}, "notes_on_the_results": {"notes": ["If it's really a metal, free electrons largely hide the infrared lines.", "A separate calculation of its harmonic spectrum, by frozen waves, found no imaginary mode at its own wavevectors."]}, "run_times": {"this_property": ["r²SCAN relaxation in a fixed cell, 3 runs (24 atoms, 6×6×6 k-mesh, 3 steps): 10 to 36 s each on 16 vCPUs, summing to 63 s.", "r²SCAN DFPT Γ-point phonons with their ground state, 3 runs (24 atoms, 6×6×6 k-mesh): 37 to 68 min each on 16 vCPUs (Intel Xeon), summing to 2.6 h.", "Together these used 41 vCPU-hours."]}}